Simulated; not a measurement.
{"formula": "YZr3Zn4", "space_group": "R-3m", "property": "optical response and colour of a metal", "method": {"name": "r²SCAN", "program": "dft", "known_error": "In our tests on 21 metals, its reflectance near 633 nm missed the measured one by 4 percentage points in the median, but by 19 to 28 in copper, TiN and AuAl₂, and in an earlier test by 38 in VN."}, "notes": ["The spectrum is that of independent particles, without local fields or spin–orbit coupling. The free electrons' damping isn't calculated, but taken as 0.1 eV. The transitions between bands are smeared by 0.1 eV, and their lifetimes, which would smooth peaks and dips, are left out.", "A reflectance is a flat surface's at normal incidence, and the colour is that of its mirror reflection in daylight. They and ε are means over polarisations. The film is free-standing and has that mean ε, and the sunlight is AM1.5G. The sphere is far smaller than the wavelength, and a value for a range is a mean over photon energy.", "The lowest plasmon is taken as the first energy at which ε₁ rises through zero with an ε₂ under 2, or under 5 if that zero is sharp. The strongest peak of energy loss can lie far higher. Over 8 eV ε₁ often grazes zero, so the plasmon can be many eV wide, and another zero could have counted. Its energy hasn't been tested against measurement."], "structure": {"cell": {"a": 4.776, "c": 23.426}, "sites": [["Y", "3a", 0, 0, 0], ["Zr", "3b", 0, 0, 0.5], ["Zr", "6c", 0, 0, 0.247], ["Zn", "6c", 0, 0, 0.1256], ["Zn", "6c", 0, 0, 0.3764]], "relaxed_in": "r²SCAN", "starting_structure": "a calculated one from the Alexandria database"}, "values": {"unscreened_plasma_energy_of_free_electrons_eV": 2.71, "least_unscreened_plasma_energy_over_polarisations_eV": 2.55, "polarisation_of_plasmon_and_onset": "along c", "lowest_plasmon_eV": 14.63, "interband_onset_eV": null, "reflectance_percent": {"450 nm": 48, "550 nm": 53, "633 nm": 55, "650 nm": 54}, "permittivity_at_633_nm": {"ε1": 3.0, "ε2": 24}, "interband_ε2": {"0.5 eV": 39, "0.75 eV": 30, "1 eV": 24, "1.25 eV": 25, "1.5 eV": 27, "2 eV": 23, "3 eV": 14, "5 eV": 6.5}, "colour_CIELAB": {"L*": 78, "a*": 0, "b*": 4, "C*": 4}, "sunlight_absorbed_by_an_opaque_piece_percent": 46, "daylight_through_a_10_nm_film_percent": 23, "width_of_hyperbolic_range_eV": 0.0, "absorption_of_a_small_sphere_in_water_um2_per_um3": {"400 to 700 nm": 15, "700 to 1350 nm": 4.7}, "mean_interband_ε2_from_800_to_2500_nm": 28}, "ground_state": {"method": "r²SCAN", "program": "dft", "energy_above_hull_meV_per_atom": 48, "magnetic_order": "none"}, "notes_on_the_results": {"notes": ["The free electrons' plasma energy is 2.71 eV (2.6 across c and 3.0 along c). The plasmon is given for light polarised along c, where the crystal conducts best. That polarisation's ε₁ first rises through zero at 0.58 eV, but with an ε₂ of 34 that is too damped to count as a plasmon. The lowest zero that is sharp, or has little loss, is the plasmon at 14.63 eV.", "Up to 8 eV, the mean ε₂ of the transitions between bands has a local peak of 7.8 at 7.4 eV. For light polarised along c, the ε₂ of the transitions between bands is already over 1 at 0.3 eV, the lowest energy that is looked at, so no onset is given. A clear window, in which it stays under 1 just above the plasmon, is looked for only where the plasmon lies under 5 eV.", "The absorption of a small sphere of it in water has no strong, clear peak between 0.5 and 5 eV, but rises to 80 μm² per μm³ by 5 eV. The sphere's plasmon needs ε₁ near −3.5 and a small ε₂.", "From 2.09 eV to 2.31 eV, ε₁ is negative for one polarisation and positive for another, and that is the widest of several such stretches. But to count as hyperbolic it has to be larger in size than ε₂ in both, and no such range is 0.05 eV wide. Within that stretch it comes nearest at 2.20 eV, where ε is −0.30 + 20i across c and 0.31 + 19i along c."]}, "run_times": {"this_property": ["r²SCAN single point with independent-particle optics (8 atoms, 500 k-points, 114 bands, k·p interpolation between the k-points): 71 s on 4 vCPUs (AMD EPYC)."]}}